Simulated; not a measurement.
{"formula": "Rb2Li3I5", "space_group": "C2/m", "property": "band gap", "method": {"name": "HSE06, without phonons or spin–orbit coupling, but for the values that name the coupling", "program": "dft"}, "notes": ["The change that spin–orbit coupling makes to the gap is from HSE06 made self-consistent with it."], "structure": {"cell": {"a": 15.83, "b": 4.607, "c": 10.85, "beta": 116.51}, "sites": [["Rb", "4i", 0.1796, 0, 0.7323], ["Li", "2a", 0, 0, 0], ["Li", "4i", 0.442, 0, 0.7022], ["I", "2d", 0, 0.5, 0.5], ["I", "4i", 0.1525, 0, 0.3063], ["I", "4i", 0.3933, 0, 0.0611]], "relaxed_in": "r²SCAN+rVV10", "starting_structure": "a calculated one from the Alexandria database"}, "values": {"band_gap_eV": 4.97, "gap_type": "direct", "valence_top_at": "Γ", "conduction_bottom_at": "Γ", "least_direct_gap_eV": 4.97, "band_gap_with_spin_orbit_eV": 4.67, "least_direct_gap_with_spin_orbit_eV": 4.67}, "ground_state": {"method": "r²SCAN+rVV10", "program": "dft", "energy_above_hull_meV_per_atom": 1, "band_gap_eV": 4.59, "band_gap_with_spin_orbit_eV": 4.33, "magnetic_order": "none"}, "notes_on_the_results": {"on_the_method": {"known_error": "In our tests on ten ionic halides to which it gave 4 to 6 eV, HSE06 was 1.1 to 2.6 eV narrower than the measured band gap."}}, "run_times": {"this_property": ["HSE06 single point with band energies (10 atoms, 24 k-points, bands at 3 k-points): 27 s on 16 vCPUs (Intel Xeon).", "HSE06 single point (10 atoms, 16 k-points): 10 s on 16 vCPUs (Intel Xeon).", "HSE06+SOC single point (10 atoms, 16 k-points): 52 s on 16 vCPUs (Intel Xeon).", "Together these used 24 vCPU-minutes."]}}